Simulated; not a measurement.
{"formula": "Pb3TiO6", "space_group": "Cmc2_1", "property": "Seebeck coefficient against doping and temperature", "of": {"carriers": "holes"}, "method": {"name": "Boltzmann equation at a constant relaxation time, on HSE06's bands with spin–orbit coupling, as our own script fitted them to its levels and r²SCAN's", "program": "The DFT code and BoltzTraP2 26.3.1", "known_error": "In our only tests with gaps over 1 eV in r²SCAN, on three oxides and TiCoSb, whose gaps reach 2.2 eV, it fell short of all 14 measured coefficients, typically by a third."}, "notes": ["BoltzTraP2 interpolated the bands from 199 k-points that symmetry leaves distinct, and misses further points near the edges by about 1 meV.", "Each mass is that of one parabolic band with as many holes and the same conductivity or Seebeck coefficient.", "The values without an axis are for grains of all orientations side by side.", "While one sign of carrier conducts, the coefficient depends on how the relaxation time changes with energy, and not on its length. The second set of values has scattering in proportion to the density of states, which in doped crystals missed measurements by more, nearly always falling short, and sometimes had the wrong sign.", "The highest power factor is sought among the dopings of 10¹⁷ to 10²¹ per cm³ that give the coefficient the carriers' own sign, and leave the Fermi level within 0.5 eV of the gap.", "Doping only moves the Fermi level in the static crystal's bands, which is crude at 10²¹ per cm³. Phonon drag and polarons are left out, and whether the crystal can be so doped or so heated isn't calculated.", "The remaining notes are on the crystal's structure and ground state.", "The gap in r²SCAN is typically 20 to 30% too narrow, by our tests."], "values": {"net_doping_per_cm3": [1e+18, 1e+19, 1e+20, 1e+21], "seebeck_coefficient_microvolt_per_K": {"300 K": [630, 431, 234, 58], "600 K": [689, 490, 292, 98], "900 K": [722, 524, 326, 129]}, "seebeck_coefficient_with_scattering_by_density_of_states_microvolt_per_K": {"300 K": [614, 416, 219, 31], "600 K": [663, 465, 266, 62], "900 K": [693, 494, 295, 94]}, "seebeck_coefficient_by_axis_microvolt_per_K": {"a": {"300 K": [621, 423, 225, 47], "600 K": [675, 477, 278, 80], "900 K": [705, 506, 308, 107]}, "b": {"300 K": [660, 461, 264, 81], "600 K": [723, 525, 326, 130], "900 K": [752, 553, 355, 154]}, "c": {"300 K": [652, 453, 255, 75], "600 K": [717, 519, 321, 130], "900 K": [760, 562, 364, 172]}}, "conductivity_over_relaxation_time_1e18_per_ohm_m_s": {"300 K": [0.019, 0.19, 1.9, 17], "600 K": [0.017, 0.17, 1.6, 14], "900 K": [0.013, 0.13, 1.3, 11]}, "conductivity_over_relaxation_time_by_axis_1e18_per_ohm_m_s": {"a": {"300 K": [0.044, 0.44, 4.3, 33], "600 K": [0.035, 0.35, 3.4, 26], "900 K": [0.026, 0.26, 2.5, 19]}, "b": {"300 K": [0.0076, 0.076, 0.79, 9.9], "600 K": [0.0086, 0.086, 0.87, 8.8], "900 K": [0.0079, 0.079, 0.79, 7.4]}, "c": {"300 K": [0.0059, 0.059, 0.61, 6.9], "600 K": [0.0062, 0.062, 0.62, 6.1], "900 K": [0.0057, 0.057, 0.57, 5.4]}}, "fermi_level_below_the_valence_band_top_eV": {"300 K": [-0.14, -0.08, -0.01, 0.11], "600 K": [-0.31, -0.2, -0.07, 0.09], "900 K": [-0.52, -0.34, -0.16, 0.06]}, "conductivity_mass_in_electron_masses": {"300 K": [1.5, 1.5, 1.5, 1.7], "600 K": [1.7, 1.7, 1.7, 2.1], "900 K": [2.1, 2.1, 2.2, 2.7]}, "seebeck_mass_in_electron_masses": {"300 K": [2.9, 2.9, 2.8, 2.0], "600 K": [2.3, 2.3, 2.2, 1.8], "900 K": [2.0, 2.0, 1.9, 1.6]}, "highest_power_factor_over_relaxation_time_1e10_W_per_m_K2_s": {"300 K": 12, "600 K": 19, "900 K": 21}, "doping_at_that_power_factor_per_cm3": {"300 K": 2e+20, "600 K": 4e+20, "900 K": 5e+20}, "seebeck_coefficient_at_that_power_factor_microvolt_per_K": {"300 K": 169, "600 K": 181, "900 K": 190}, "gap_of_these_bands_eV": 1.93}, "structure": {"cell": {"a": 9.422, "b": 12.106, "c": 5.428}, "sites": [["Pb", "4a", 0, 0.092, 0], ["Pb", "8b", 0.1904, 0.3976, 0.0466], ["Ti", "4a", 0, 0.2729, 0.5668], ["O", "4a", 0, 0.234, 0.2396], ["O", "4a", 0, 0.4166, 0.5878], ["O", "8b", 0.1464, 0.0172, 0.2752], ["O", "8b", 0.1466, 0.2148, 0.7567]], "relaxed_in": "r²SCAN", "starting_structure": "a calculated one from the Alexandria database"}, "ground_state": {"method": "r²SCAN", "program": "dft", "energy_above_hull_meV_per_atom": 105, "magnetic_order": "none"}, "notes_on_the_results": {"notes": ["The bands are r²SCAN's, corrected by a fit to HSE06's own levels at 38 k-points. Near the edges the fit misses a point that is left out of it by about 7 meV, on average.", "The bands have a gap of 1.93 eV, against a gap of 1.34 eV in r²SCAN with spin–orbit coupling.", "Within 0.3 eV of their top, the valence bands have maxima at Γ (one valley) and at the zone-boundary point k = (0, 1, 0.5) (one valley, 0.28 eV lower). Here k is in the reciprocal axes of the conventional cell. Valleys with a barrier of under 15 meV between them count as one."]}, "run_times": {"this_property": ["r²SCAN+SOC single point with band energies, 7 runs (20 atoms, 32 k-points): from 18 s (bands at 8 k-points) to 65 s (bands at 56 k-points) on 16 vCPUs, summing to 5.2 min.", "Gaussian-process model of a hybrid's correction to the bands, 3 runs: 2 to 3 s each on 4 vCPUs (AMD EPYC), summing to 7 s.", "HSE06+SOC single point with band energies, 5 runs (20 atoms, 3×3×3 k-mesh, bands at 6 k-points, light settings): 1.8 to 2.2 min each on 32 vCPUs (AMD EPYC), summing to 9.7 min.", "BoltzTraP2, band interpolation and Boltzmann transport (20 atoms, 14 bands, 199 irreducible k-points): 6 s on 4 vCPUs (AMD EPYC).", "BoltzTraP2, band interpolation and search for valleys (20 atoms, 14 bands, 199 irreducible k-points): 3 s on 4 vCPUs (AMD EPYC).", "Together these used 6.6 vCPU-hours."]}}